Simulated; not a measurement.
{"material": "amorphous B₇₈H₂₂ at 1.967 g/cm³", "nominal_atomic_percent": {"B": 78.0, "H": 22.0}, "how_its_cells_were_made": "Learned potentials (NEPs) cooled 6 melts of about 118 atoms (starting temperature 2000 to 2400 K) at 4.5 to 19 K/ps, at the stated density. Of several coolings of each, the amorphous one of lowest energy was annealed by the learned potential PET-MAD. The amorphous ones were 6 from NEP89. VASP, in r²SCAN+rVV10 without spin, then relaxed each glass's atoms at 0 K. Springs hindered gas molecules from forming while it was hot. The density is an input. So fast a quench leaves far more dangling bonds than a real film has, and the composition may really crystallise or unmix.", "caution": "Some of these results are doubtful; see the notes after them.", "cell": "Number 6 of 6. One cell's values scatter about the glass's.", "atoms_in_the_cell": {"B": 92, "H": 26}, "structure": {"method": "A learned potential's quench, last relaxed in r²SCAN+rVV10 by our DFT code.", "cubic_cell_side_angstrom": 9.516, "positions_angstrom": {"B": [[5.61, 7.67, 0.46], [9.48, 2.0, 3.58], [3.8, 5.27, 4.05], [2.12, 3.79, 7.07], [1.26, 5.05, 1.14], [8.13, 6.24, 5.21], [0.05, 6.83, 2.66], [6.39, 6.68, 4.63], [8.61, 1.41, 1.91], [8.96, 5.42, 3.7], [4.31, 2.26, 2.21], [9.18, 4.68, 0.22], [3.47, 8.3, 3.65], [7.1, 1.33, 7.28], [8.06, 4.33, 2.48], [7.03, 9.14, 7.32], [7.31, 1.93, 5.74], [0.93, 8.18, 6.44], [6.23, 0.58, 0.43], [1.24, 1.47, 5.19], [5.75, 0.57, 8.15], [9.18, 2.29, 0.55], [1.62, 1.26, 3.38], [9.5, 3.81, 3.25], [4.3, 8.29, 1.9], [0.26, 3.68, 1.54], [5.07, 2.96, 3.7], [0.18, 8.26, 3.63], [9.19, 8.96, 9.35], [8.27, 2.18, 8.47], [0.19, 1.16, 8.83], [6.57, 2.13, 4.08], [6.23, 8.61, 8.79], [7.89, 1.15, 3.43], [8.29, 9.33, 1.44], [1.91, 5.57, 6.96], [8.13, 2.66, 4.53], [3.43, 6.98, 4.75], [6.61, 8.31, 3.78], [4.83, 5.85, 6.98], [5.24, 6.71, 1.79], [7.67, 5.07, 0.96], [6.76, 3.61, 1.54], [8.66, 0.24, 7.68], [1.86, 6.01, 5.01], [8.82, 1.13, 5.04], [5.16, 3.8, 2.18], [3.37, 9.28, 0.85], [2.0, 9.47, 6.16], [3.61, 3.18, 6.47], [2.47, 7.18, 6.2], [3.23, 1.48, 0.96], [8.06, 6.11, 2.34], [3.6, 4.66, 7.51], [5.64, 5.02, 0.97], [1.65, 9.05, 3.18], [4.95, 0.52, 1.58], [4.27, 5.35, 2.25], [7.41, 8.22, 0.43], [7.36, 7.95, 5.32], [4.79, 4.42, 5.9], [2.1, 2.99, 5.53], [5.16, 9.06, 3.3], [6.59, 3.81, 3.32], [8.15, 8.14, 2.67], [0.41, 6.69, 4.4], [3.7, 3.51, 4.75], [2.54, 2.33, 2.31], [3.32, 6.46, 7.58], [3.48, 1.92, 3.8], [4.21, 0.32, 4.49], [6.5, 2.01, 8.78], [1.85, 0.55, 1.69], [1.54, 6.68, 1.79], [4.9, 6.15, 5.24], [2.2, 4.34, 4.21], [9.12, 8.01, 5.28], [7.39, 2.2, 0.76], [1.27, 4.48, 5.74], [2.51, 0.44, 4.54], [6.82, 6.63, 1.14], [7.93, 8.16, 8.35], [0.17, 0.16, 6.27], [7.2, 5.42, 3.8], [2.74, 5.32, 1.58], [1.67, 3.86, 2.53], [5.2, 1.24, 3.29], [2.55, 8.13, 2.07], [0.34, 0.68, 0.94], [4.16, 7.3, 6.33], [8.2, 9.05, 4.26], [6.64, 6.86, 2.9]], "H": [[5.85, 5.88, 7.6], [4.7, 0.35, 5.56], [4.17, 2.24, 6.91], [5.88, 3.94, 5.96], [8.18, 5.66, 6.24], [8.56, 3.15, 7.84], [0.64, 7.62, 7.44], [0.1, 4.36, 5.79], [0.02, 4.77, 8.62], [8.19, 7.07, 7.95], [3.21, 6.89, 8.68], [5.75, 2.93, 8.71], [6.61, 8.49, 6.26], [2.71, 0.26, 7.06], [5.24, 4.92, 9.4], [3.21, 2.0, 9.41], [3.83, 4.3, 8.61], [1.23, 1.36, 8.28], [7.95, 3.3, 5.63], [4.68, 8.33, 6.56], [1.55, 3.32, 7.99], [0.53, 8.1, 9.4], [3.32, 8.96, 9.22], [2.38, 4.78, 0.42], [4.62, 0.66, 7.82], [1.01, 5.84, 7.68]]}}, "density": {"method": "It's an input.", "g_per_cm3": 1.97}, "pressure": {"method": "The static pressure at that density, in r²SCAN+rVV10 by our DFT code.", "known_error": "It was within 1.5 GPa of VASP's in 19 films. It depends on the quench, and isn't a prediction of a deposited film's stress.", "gpa": -1.2}, "thermal_conductivity": {"method": "Calculated by the harmonic theory of Allen and Feldman, in r²SCAN+rVV10 without spin, by our plane-wave PAW DFT code. That relaxed the cell's atoms again at its volume, to 0.003 eV/Å, and found its force constants by perturbation theory, at 500 eV and the k-point (¼, ¼, ¼). They were interpolated to 4×4×4 wavevectors. The long-ranged forces of the Born charges are left out in this cell, and the levels there are smeared by 0.05 eV. A mode's diffusivity sums its couplings to the others by the heat flux, and we gave that sum's delta function a Gaussian's standard deviation of 2 meV, which is four spacings of the lower half of the modes. The modes have Bose–Einstein statistics, and the structure is frozen at every temperature. Anharmonicity, the long free paths of sound waves, any electrons' heat and a film's interfaces are left out.", "known_error": "It failed its check, and can read far too low. For 17 films of silicon nitride, silicon and carbon at room temperature, it gave a median 0.7 of the measured value, and 0.4 to 1.0 for eight in ten. It told them apart no better than one constant does. Hydrogenated silicon came out at a third of the measured value, and a bulk diamond-like carbon at under a tenth. Three carbon films read 0.8 to 1.5 at room temperature, and 0.4 to 0.9 at 100 K.", "cautions": ["Some of these results are doubtful; see the notes after them."], "at_300_k_w_per_m_k": 1.02, "along_x_y_and_z_at_300_k_w_per_m_k": [1.2, 1.17, 0.691], "by_temperature_w_per_m_k": {"100 K": 0.352, "150 K": 0.566, "200 K": 0.751, "250 K": 0.902, "300 K": 1.02, "400 K": 1.18, "500 K": 1.28, "600 K": 1.34}, "notes_on_the_results": {"cautions": ["In this cell, halving or doubling the Gaussian changes the value at 300 K by 12%.", "In this cell, halving or doubling the Gaussian changes the value at 100 K by 34%.", "Its response to a field was very uneven, or off by over 10% by the program's estimate, so it was run again without the field."]}}, "notes_on_the_results": {"caution": ["Some or all of this glass's cells have partly unmixed, into domains about as wide as a cell. So the values can depend on the cell's size, and needn't be a uniform glass's."]}, "run_times": ["r²SCAN+rVV10 relaxation, perturbation theory with a field and Allen–Feldman sums in our DFT code (118 atoms): 415 s on 16 vCPUs (AMD EPYC).", "r²SCAN+rVV10 relaxation, perturbation theory and Allen–Feldman sums in our DFT code (118 atoms): 323 s on 16 vCPUs (AMD EPYC)."]}